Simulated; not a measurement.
{"material": "amorphous Sn₇₅Al₁₇In₈ oxide", "nominal_atomic_percent": {"Al": 5.91, "In": 2.78, "O": 65.22, "Sn": 26.09}, "how_its_cells_were_made": "The learned potential PET-MAD-S 1.6 cooled 6 melts of about 100 atoms (starting temperature 3200 to 3900 K) at 71 to 86 K/ps, with its pressure corrected to DFT's, to 45% of their starting temperature, and then to 300 K in a few ps. VASP, in r²SCAN+rVV10 without spin, then relaxed each glass's atoms and volume at 0 K. Springs kept the hot anions from pairing. So fast a quench leaves more disorder than a real glass has, and the composition may really crystallise or unmix.", "cell": "Number 5 of 6. One cell's values scatter about the glass's.", "atoms_in_the_cell": {"Al": 7, "In": 3, "O": 67, "Sn": 26}, "structure": {"method": "A learned potential's quench, last relaxed in r²SCAN+rVV10 by our DFT code.", "cubic_cell_side_angstrom": 10.82, "positions_angstrom": {"Al": [[4.15, 6.63, 0.55], [5.35, 9.92, 8.81], [3.68, 4.62, 2.37], [4.13, 4.97, 5.59], [1.85, 3.82, 4.61], [9.42, 0.8, 8.45], [4.49, 1.11, 0.27]], "In": [[0.85, 5.59, 0.47], [1.54, 1.81, 1.81], [5.16, 7.96, 6.41]], "O": [[5.67, 10.32, 4.21], [5.28, 4.47, 1.54], [7.9, 3.7, 0.84], [9.89, 4.88, 10.33], [9.2, 7.94, 3.43], [5.8, 9.81, 7.01], [6.97, 9.36, 9.38], [9.58, 9.82, 8.9], [5.32, 6.05, 10.13], [3.78, 9.62, 2.51], [0.92, 9.42, 5.91], [7.6, 6.23, 1.97], [8.11, 1.0, 10.18], [2.31, 1.23, 7.67], [3.51, 0.46, 5.68], [3.15, 8.08, 0.22], [2.83, 1.49, 0.02], [1.46, 7.73, 3.29], [1.55, 9.78, 9.24], [10.25, 5.96, 1.98], [4.66, 1.54, 2.07], [5.58, 3.32, 7.98], [0.26, 4.19, 7.55], [9.56, 6.77, 7.98], [5.06, 0.9, 8.54], [0.33, 8.01, 0.58], [6.03, 1.79, 5.76], [9.24, 9.81, 0.95], [10.77, 1.17, 9.78], [2.85, 5.58, 1.18], [7.39, 4.79, 9.15], [2.39, 3.56, 2.94], [8.76, 2.27, 4.67], [10.17, 1.97, 1.86], [1.88, 6.17, 9.53], [2.83, 3.65, 8.54], [8.29, 7.24, 10.47], [1.17, 10.5, 1.24], [5.25, 10.42, 10.72], [10.62, 7.17, 5.36], [1.79, 7.27, 7.3], [0.03, 4.34, 4.53], [6.65, 7.08, 7.63], [3.69, 8.13, 5.06], [3.55, 3.3, 5.64], [5.91, 4.91, 5.95], [8.58, 3.93, 6.71], [8.06, 5.25, 4.42], [8.17, 10.34, 4.34], [4.22, 8.58, 8.45], [4.32, 5.32, 3.87], [7.45, 1.02, 2.0], [7.83, 0.97, 7.55], [0.92, 3.27, 0.18], [10.62, 10.78, 4.11], [9.0, 2.8, 8.94], [10.43, 1.15, 6.95], [4.02, 5.82, 7.25], [1.14, 2.39, 5.33], [6.25, 7.48, 4.46], [2.25, 5.39, 5.5], [2.14, 0.83, 3.53], [7.03, 8.91, 1.77], [6.38, 3.55, 3.55], [5.04, 7.02, 2.01], [8.45, 9.15, 6.52], [5.72, 2.32, 10.67]], "Sn": [[6.29, 5.73, 3.42], [7.16, 5.58, 0.17], [1.82, 7.61, 5.29], [4.03, 0.48, 3.71], [2.0, 5.28, 7.7], [7.28, 10.3, 0.39], [1.42, 0.5, 5.82], [9.32, 4.88, 8.41], [9.11, 7.75, 1.44], [9.64, 2.86, 0.08], [2.43, 8.09, 9.06], [1.73, 2.19, 9.34], [0.02, 9.93, 10.48], [7.18, 3.46, 5.35], [4.18, 1.94, 7.0], [7.05, 10.8, 5.91], [6.82, 2.08, 8.96], [9.84, 5.97, 3.94], [9.8, 9.11, 5.02], [2.05, 8.8, 1.79], [10.19, 2.96, 6.0], [6.36, 2.73, 1.75], [5.76, 5.36, 8.12], [8.3, 8.22, 8.37], [5.52, 8.67, 3.03], [9.1, 0.89, 3.19]]}}, "density": {"method": "The volume that VASP's r²SCAN+rVV10 gave after the learned potential's quench.", "known_error": "It was 4% from the measured density (root mean square) in 45 oxide glasses and dense films.", "g_per_cm3": 6.15}, "thermal_conductivity": {"method": "Calculated by the harmonic theory of Allen and Feldman, in r²SCAN+rVV10 without spin, by our plane-wave PAW DFT code. That relaxed the cell's atoms again at its volume, to 0.003 eV/Å, and found its force constants by perturbation theory, at 500 eV and Γ. They were interpolated to 4×4×4 wavevectors, with the long-ranged forces of the Born charges. A mode's diffusivity sums its couplings to the others by the heat flux, and we gave that sum's delta function a Gaussian's standard deviation of 1.1 meV, which is four spacings of the lower half of the modes. The modes have Bose–Einstein statistics, and the structure is frozen at every temperature. Anharmonicity, the long free paths of sound waves, any electrons' heat and a film's interfaces are left out.", "known_error": "It usually reads low, and it failed its check on films. For about 55 bulk oxide glasses at room temperature, it gave a median 0.8 of the measured value, and 0.65 to 1.1 for eight in ten. About a quarter of those were measured as diffusivities, which we multiplied by our own heat capacities. For 19 oxide and nitride films the median was 0.8 too, but that range was 0.5 to 1.6, and it predicted the changes between one laboratory's films no better than assuming none. In–Zn and In–Ga–Zn oxides read 0.45 to 0.75, and no oxide of Hf or Zr could be checked. Other temperatures are nearly unchecked, and the cold values can be much lower still, as Si₃N₄'s was at 100 K.", "at_300_k_w_per_m_k": 0.816, "along_x_y_and_z_at_300_k_w_per_m_k": [0.839, 0.773, 0.837], "by_temperature_w_per_m_k": {"100 K": 0.428, "150 K": 0.577, "200 K": 0.684, "250 K": 0.761, "300 K": 0.816, "400 K": 0.886, "500 K": 0.925, "600 K": 0.949}}, "dielectric_response": {"method": "Perturbation theory in r²SCAN+rVV10 by our DFT code, on a shifted 2×2×2 mesh, with the ions' part from the harmonic modes at Γ. One soft mode can dominate that part in a cell.", "known_error": "These weren't themselves checked against measurements. In 356 oxide cells both constants were a median 2% above those of a method in VASP, whose static constant erred by about 25% against measured oxides. That one was 1.6 to 1.8 times too high for five of nine films with much La or Zr, and only 0.4 to 0.6 of the four highest measured constants, those of Nb₂O₅, SrTa₂O₆, LaLuO₃ and a bismuth borate.", "electronic_dielectric_constant": 4.06, "static_dielectric_constant": 16.2, "mean_born_charges_e": {"Al": 2.94, "In": 3.47, "O": -2.05, "Sn": 4.1}}, "run_times": ["r²SCAN+rVV10 relaxation, perturbation theory with a field and Allen–Feldman sums in our DFT code (103 atoms): 853 s on 16 vCPUs (AMD EPYC)."]}